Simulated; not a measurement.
{"formula": "LaOS", "space_group": "Cmce", "property": "point defect", "of": {"defect": "Cl on O's site"}, "method": {"name": "r²SCAN supercell at one k-point, searched from several starting structures in PBEsol, corrected for its size, and set against HSE06's band edges", "program": "VASP 6.6.1, with our DFT code for the band edges and the permittivity, and pydefect 0.10.1 for the correction", "known_error": "Twenty donors' levels were 0.15 eV from measured ones on average, but the seven deeper than 0.1 eV were 0.4 off and the worst 1.4; formation energies were 0.5 eV off for Schottky and Frenkel pairs, nearly all in halides, and a like calculation of neutral oxygen vacancies was 0.8 eV off."}, "notes": ["Charges from +1 to −1 were calculated, in a supercell of 72 atoms whose images lie 11.9 Å apart. There, at one mean-value k-point, away from Γ, VASP relaxed nine defect structures with PBEsol, and then, with r²SCAN, the best at each charge that the defect held. A relaxation stops, often at its first step in the second functional, once it is predicted to gain under 4 meV more in the first or 8 meV in the second, and that gain is counted. One that runs out of steps may have up to 50 meV left. The size correction (after Kumagai and Oba) uses a static permittivity of 12.6 to 16.8 by axis.", "Cl₂ and O₂ are taken as no richer than at 1000 K and 1 bar, and all else is at 0 K.", "The remaining notes are on the crystal's structure and ground state.", "The gap in r²SCAN is typically 20 to 30% too narrow, by our tests."], "caution": "Some of these results are doubtful; see the notes after them.", "values": {"host_band_gap_eV": 2.5, "stable_charges": [1], "further_charges_may_be_stable": true, "transition_levels": [], "formation_energy_with_fermi_level_at_valence_band_top_eV": {"+1": 1.6}, "formation_energy_with_fermi_level_in_mid_gap_eV": 2.85, "growth_for_these_energies": {"favours_the_defect": "most", "chemical_potentials_from_elements_at_0_K_eV": {"Cl": -1.91, "O": -2.33}, "in_equilibrium_with": ["solid LaS₂ from the Materials Project", "solid LaOCl from the Materials Project"]}}, "structure": {"cell": {"a": 13.271, "b": 5.95, "c": 5.945}, "sites": [["La", "8d", 0.1612, 0, 0], ["O", "8e", 0.25, 0.2442, 0.25], ["S", "8f", 0, 0.1247, 0.625]], "relaxed_in": "r²SCAN", "starting_structure": "a measured one from the Crystallography Open Database"}, "ground_state": {"method": "r²SCAN", "program": "our DFT code", "energy_above_hull_meV_per_atom": 0, "magnetic_order": "none"}, "notes_on_the_results": {"notes": ["Aligned by the mean electrostatic potential, HSE06's valence-band top lies 0.35 eV below r²SCAN's, and its conduction-band bottom 0.30 eV above r²SCAN's, whose gap is 1.85 eV with the supercell's settings. Unless it is said below, a deep level stays put while those edges move, so its depth changes by that edge's shift.", "At a charge of +1, it has 4 La at 2.70 to 2.73 Å and 4 O at 3.00 Å, where O had 4 La at 2.39 to 2.43 Å and 4 O at 2.97 Å. At a charge of −1, it has 4 La at 2.71 to 2.77 Å and 4 O at 2.98 to 3.03 Å, where O had 4 La at 2.39 to 2.43 Å and 4 O at 2.97 Å.", "The following capture's numbers are only for information, and aren't settled, since the energy of one of its two charges isn't. At a charge of −1 the defect can capture a hole from the valence-band top, which frees 1.26 eV. The atoms then move, by 3.3 amu^½ Å in mass-weighted distance, and give 0.72 eV to phonons, so the emission peaks at 0.54 eV. Of that relaxation, 0.13 eV is the correction for the cell's size, mostly for the ions' polarisation beyond it. The motion and its forces are only those within the cell. By the forces that set off that motion, the phonons' mean energy is 27 meV, and so the Huang–Rhys factor is 27. That makes the band 0.33 eV wide at half its height in the cold, and 0.47 eV at 300 K. The two states' parabolas cross 0.10 eV up, which is the classical barrier to capture without light. Any error in HSE06's gap passes into these energies. This capture is at the level (0/−1), 1.26 eV above the valence-band top and 1.23 eV below the conduction-band bottom. That isn't among the levels above, since the state at a charge of 0 misses being stable by 0.16 eV where it comes nearest. In that state, with one unpaired electron and 86% of the atoms' spin on two S, it has 4 La at 2.71 to 2.75 Å and 4 O at 2.99 to 3.02 Å, where O had 4 La at 2.39 to 2.43 Å and 4 O at 2.97 Å.", "Much of the conduction-band bottom lies on La, whose 4f levels r²SCAN misplaces, so the defect's levels are less sure than usual.", "At a charge of −1, but for the move of the conduction-band bottom to HSE06's, electrons are bound hardly more deeply than in the perfect crystal, if at all, and may lie on the host. So that charge isn't counted. Whether a charge more negative than +1 is stable isn't known, since that turns on an energy that this method can't give.", "These numbers aren't settled, and are only for information. With the Fermi level at the valence-band top, the formation energy came out at 3.18 eV at a charge of 0 and 4.45 eV at −1. Counted from the valence-band top, the runs put the level (+1/−1) at 1.43 eV.", "Only the nearest neighbours are listed, so longer bonds may be left out. HSE06 often makes so wide a gap too narrow, by a few tenths of an eV or, in the widest, by over 2 eV, so levels may lie further from one edge or both than is given, and one just inside the true gap may be missed. The edges' error also passes into the formation energies of charged states, and of those with a shallow or localised carrier."]}, "run_times": {"this_property": ["Our DFT code, r²SCAN single point (12 atoms, 36 k-points): 7 s on 4 vCPUs (AMD EPYC).", "Our DFT code, HSE06 single point with band energies (12 atoms, 36 k-points, bands at 2 k-points): 71 s on 16 vCPUs (AMD EPYC).", "Our DFT code, r²SCAN single point with band energies (12 atoms, 90 k-points, bands at 4 k-points): 12 s on 4 vCPUs (AMD EPYC).", "Our DFT code, r²SCAN DFPT Γ-point phonons, permittivity and Born charges with their ground state (12 atoms, 64 k-points, further k-points of its own for the field's response): 41 s on 16 vCPUs (AMD EPYC).", "pydefect, finite-size charge corrections, 9 runs: 2 s each on 4 vCPUs, summing to 18 s.", "Its runs, timed or not, include those on the perfect crystal, and any on an element, but not those behind its hull of competing phases."]}}